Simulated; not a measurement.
{"series": "C on Ba's site in different crystals", "what_changes": "the host, in order of its band gap", "about": "These values are gathered from the members' own records, and the series may have further members that aren't given here. A pair of members is compared in the methods that have both. The methods disagree on it if two put it in opposite orders, each by more than any stated margin, and it's otherwise too close to tell if one is within that margin. Signs are counted likewise. A percentage is null where the mean size is within the margin. Agreement between methods doesn't show that they're right.", "quantities": [{"quantity": "the donor level, at which it stops being positive, in eV below the conduction-band bottom", "methods_and_checks": ["Each member is one guest atom in a supercell at one k-point, corrected for the cell's size, and usually by a larger cell in r²SCAN, which in narrow gaps has four. With VASP its structures were searched for in PBEsol and relaxed in r²SCAN, with rVV10 where that is named. The hybrids HSE06 and DD-RSH-CAM, in our DFT code, start mainly from those and from each other's, and r²SCAN's levels are set against HSE06's band edges, so the three aren't independent. Spin–orbit coupling is left out. Where an element has several sites, members may be on different ones. A value that isn't settled is left out, and the members' own records have further doubts. On 104 measured levels r²SCAN was 14% of the gap off on average, which passed our mark. It missed on 3d metals on a site and in Ge. On 105 measured levels HSE06 was 13% of the gap off on average, which passed our mark. It missed on 3d metals on a site, on interstitials and in Ge. On 98 measured levels DD-RSH-CAM was 16% of the gap off on average, which passed our mark. It missed on 3d metals on a site, on interstitials, in Ge, on single acceptors, on interstitial hydrogen and on 3d metals. The tests of the method as it's run here weren't blind: the calculation, and our rules for which values count, were refined after results on those cases had been seen, though nothing was fitted to them. In earlier blind tests against measurement, all three passed our mark on hydrogen and missed it on single donors, and r²SCAN passed it on 3d metals and missed it on single acceptors. A level in the gap is never negative, so the tally of signs says nothing here."], "members": [{"member": "BaTiO3 (P4mm)", "note": "It is (+2/0) in each method. The host is probably unstable at 0 K.", "r²SCAN": 0.22, "HSE06": 0.0, "DD-RSH-CAM": 0.35}, {"member": "BaTiO3 (R3m)", "note": "It is (+2/0) in r²SCAN.", "r²SCAN": 0.64, "HSE06": 0.3, "DD-RSH-CAM": 0.3}], "agreement": {"margin": 0.05, "all methods": {"on_each_member's_sign": {"agree": 1, "disagree": 0, "too_close_to_tell": 1}, "on_each_pair's_order": {"agree": 0, "disagree": 0, "too_close_to_tell": 1}}, "HSE06 against r²SCAN": {"on_each_member's_sign": {"agree": 1, "disagree": 0, "too_close_to_tell": 1}, "on_each_pair's_order": {"agree": 1, "disagree": 0}, "mean_difference": -0.28, "mean_absolute_difference_as_percent_of_the_mean_size": 65.1, "mean_absolute_difference_in_changes_between_members_as_percent_of_their_mean_size": 28.6}, "DD-RSH-CAM against r²SCAN": {"on_each_member's_sign": {"agree": 2, "disagree": 0}, "on_each_pair's_order": {"agree": 0, "disagree": 0, "too_close_to_tell": 1}, "mean_difference": -0.105, "mean_absolute_difference_as_percent_of_the_mean_size": 54.7, "mean_absolute_difference_in_changes_between_members_as_percent_of_their_mean_size": 111.9}}}, {"quantity": "formation energy from the elements at 0 K, with the Fermi level in mid-gap, in eV", "methods_and_checks": ["The guest comes from its element at 0 K, and any atom that it replaces returns to its own, so no compound limits their chemical potentials. The Fermi level is in the middle of HSE06's gap, and each method has its own lowest charge there. The elements have r²SCAN's structures and magnetic orders in each method, but for weak moments and moves worth under 0.05 eV, and any change that r²SCAN found in a larger supercell is added in each. Unless it's noted otherwise, the r²SCAN and rev-vdW-DF2 values are VASP's, shifted by our DFT code's difference from it on single points in r²SCAN. The HSE06 value comes from the same code and supercells as its levels, with no dispersion forces. The rev-vdW-DF2 value comes from single points in VASP on r²SCAN's structures and spins, at each charge within 0.5 eV of the lowest in r²SCAN. HSE06's and rev-vdW-DF2's formation energies haven't been checked against measurements."], "members": [{"member": "BaTiO3 (P4mm)", "note": "The shift of VASP's values is 0.27 eV downwards. The host is probably unstable at 0 K.", "r²SCAN": 5.79, "HSE06": 4.99, "rev-vdW-DF2": 5.86}, {"member": "BaTiO3 (R3m)", "note": "The shift of VASP's values is 0.23 eV downwards.", "r²SCAN": 6.35, "HSE06": 5.7, "rev-vdW-DF2": 6.4}], "agreement": {"margin": 0.1, "all methods": {"on_each_member's_sign": {"agree": 2, "disagree": 0}, "on_each_pair's_order": {"agree": 1, "disagree": 0}}, "HSE06 against r²SCAN": {"on_each_member's_sign": {"agree": 2, "disagree": 0}, "on_each_pair's_order": {"agree": 1, "disagree": 0}, "mean_difference": -0.725, "mean_absolute_difference_as_percent_of_the_mean_size": 11.9, "mean_absolute_difference_in_changes_between_members_as_percent_of_their_mean_size": 26.8}, "rev-vdW-DF2 against r²SCAN": {"on_each_member's_sign": {"agree": 2, "disagree": 0}, "on_each_pair's_order": {"agree": 1, "disagree": 0}, "mean_difference": 0.06, "mean_absolute_difference_as_percent_of_the_mean_size": 1.0, "mean_absolute_difference_in_changes_between_members_as_percent_of_their_mean_size": 3.6}}}]}